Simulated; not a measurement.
{"material": "amorphous Zr₀.₈La₀.₂O₁.₉ on monolayer WSe₂", "family": "amorphous insulators on monolayer channels", "design": {"channel": "WSe2", "host": "Zr", "guest": "La", "share": 0.2, "nitrogen": 0}, "what": "one periodic stack of amorphous Zr₀.₈La₀.₂O₁.₉ and monolayer WSe₂, with two interfaces", "formula": "La8W12Zr32H8O80Se24", "method": "A stack is periodic, with one perfect trigonal prismatic sheet of 12 formula units between the two faces of a film of the insulator. The film was melted and quenched alone by the learned potential PET-MAD, with every mass set to 25 u, and four hydrogens on each face, which extra anions balance (two H₂O in an oxide). Restraints kept it within 21 Å, the anions apart, and each hydrogen on an anion near its face. That potential, with D3's dispersion, laid the sheet on the film and set the stack's height. Then r²SCAN+rVV10 relaxed its atoms for up to about eight steps at Γ, and r²SCAN at one other k-point lined up the sheet and the film's middle by the potentials at their atoms. The insulator's edges are medians over 6 cells of the glass alone, which PET-MAD quenched and r²SCAN relaxed. They are from PBE0 with 1/ε∞ of exact exchange, in one snapshot of PET-MAD's zero-point and 300 K vibrations. The sheet is cut from the 2H crystal, as r²SCAN+rVV10 relaxes that. Its edges are the free sheet's in HSE06, each moved as spin–orbit coupling moves r²SCAN's. The code is our DFT code, but for the crystal, the spin–orbit shifts and the glass's ε∞, which are VASP's.", "check_against_measurements": {"summary": "This method failed its check, against 20 barriers for holes by photoemission on MoS₂ and WS₂ of one or more layers. A change of insulator was 1.31 eV off (root mean square), where 0.5 was allowed and predicting no change gives 1.28. The values were 1.0 eV off, and the worst, one each of TiO₂ and ZnO, 2.5 eV. Three changes of channel on silica were 0.95 eV off, against 0.57. Six conduction edges by internal photoemission were from 0.4 eV too low to 1.4 eV too high. These figures are from before hydrogen was tethered to the anions in the melt. The channel's gap, which the barrier for electrons subtracts, is unchecked, as are the density, the permittivity and the bonds.", "properties": {}}, "caveats": ["The barriers rest on the dipoles of the film's faces, which the potential and the assumed amount of hydrogen set, and the standard errors leave that out. The potential feels no long-range field, and nothing keeps a film unpolarised. So a stack's barriers are for the film's middle, between faces whose own can differ by 2 eV. An insulator that is grown on a sheet may meet it quite differently, and its screening of the sheet's gap isn't included.", "A stack has a gap if r²SCAN gives it over 0.3 eV at its one k-point. The others are averaged in, and the mean is unsound if they are the majority.", "By our own rule, a cell is partly crystallised if its cations' strongest Bragg peak is over half a perfect crystal's. Glassy ones have 0.15 to 0.4 of it, and some lie between.", "The hybrid's gaps of these glasses can miss those of real films by about 2 eV either way. Silica's is 9.9 eV against a measured 8.9 (Afanas'ev and Stesmans, 2000).", "The quick quench leaves defects in some films, such as molecules of water, or silicon with under four anions."], "this_stack": {"electron_barrier_ev": 2.14, "hole_barrier_ev": 1.805, "r2scan_gap_at_one_k_point_ev": 2.229}, "mean_of_all_stacks": {"electron_barrier_ev": 1.833, "hole_barrier_ev": 2.112, "percent_with_a_gap": 100.0}, "partly_crystallised": false, "strongest_bragg_peak_of_the_cations": 0.347, "closest_pair_across_without_hydrogen": {"atoms": "Se–O", "angstrom": 2.95}, "hydrogens_on_no_anion": 0, "oxygens_with_two_or_more_hydrogens": 0, "quench_ps": 14.1, "structure_from_learned_potential": {"lattice_angstrom": [[11.424, 0.0, 0.0], [-5.712, 9.894, 0.0], [0.0, 0.0, 23.863]], "sites_fractional": [["W", 0.1808, 0.6848, 0.0616], ["Se", 0.8463, 0.3512, 0.99], ["Se", 0.8454, 0.3504, 0.1294], ["W", 0.3461, 0.0179, 0.0606], ["Se", 0.0167, 0.6867, 0.9924], ["Se", 0.0113, 0.6851, 0.1291], ["W", 0.1791, 0.1844, 0.0599], ["Se", 0.8454, 0.8498, 0.9899], ["Se", 0.8468, 0.8537, 0.1272], ["W", 0.3446, 0.5163, 0.0613], ["Se", 0.0137, 0.1857, 0.989], ["Se", 0.0115, 0.1839, 0.1289], ["W", 0.5124, 0.8509, 0.0604], ["Se", 0.1802, 0.5188, 0.9911], ["Se", 0.1773, 0.5162, 0.131], ["W", 0.511, 0.3495, 0.0602], ["Se", 0.1809, 0.0188, 0.9902], ["Se", 0.1792, 0.0184, 0.1302], ["W", 0.6777, 0.6832, 0.06], ["Se", 0.3457, 0.3514, 0.9906], ["Se", 0.345, 0.3493, 0.1305], ["W", 0.8458, 0.0195, 0.0582], ["Se", 0.5102, 0.682, 0.9915], ["Se", 0.5125, 0.6843, 0.1303], ["W", 0.6787, 0.1841, 0.0594], ["Se", 0.3459, 0.8509, 0.9912], ["Se", 0.3468, 0.8519, 0.1309], ["W", 0.8461, 0.5172, 0.0599], ["Se", 0.5114, 0.1836, 0.9902], ["Se", 0.5133, 0.1843, 0.13], ["W", 0.0147, 0.8535, 0.0598], ["Se", 0.6785, 0.5167, 0.9904], ["Se", 0.6787, 0.5161, 0.1292], ["W", 0.0125, 0.3511, 0.0598], ["Se", 0.6771, 0.0165, 0.9892], ["Se", 0.6804, 0.0185, 0.129], ["O", 0.8098, 0.8772, 0.6934], ["La", 0.3157, 0.8199, 0.6994], ["O", 0.2626, 0.6187, 0.2863], ["Zr", 0.9506, 0.1618, 0.3066], ["Zr", 0.1142, 0.3163, 0.547], ["Zr", 0.9325, 0.6136, 0.7054], ["O", 0.1708, 0.1214, 0.6408], ["La", 0.9023, 0.1201, 0.8075], ["Zr", 0.2071, 0.2742, 0.4037], ["O", 0.6601, 0.4828, 0.3144], ["O", 0.6068, 0.4524, 0.815], ["O", 0.1052, 0.6302, 0.753], ["O", 0.1627, 0.3701, 0.465], ["O", 0.5339, 0.188, 0.329], ["O", 0.8147, 0.9866, 0.354], ["O", 0.0196, 0.1165, 0.5474], ["O", 0.8876, 0.2489, 0.4975], ["Zr", 0.0916, 0.7105, 0.8267], ["O", 0.0369, 0.3456, 0.2799], ["O", 0.4149, 0.233, 0.5656], ["O", 0.4971, 0.7559, 0.4311], ["O", 0.4918, 0.2739, 0.7215], ["O", 0.7439, 0.1522, 0.2924], ["Zr", 0.7158, 0.3378, 0.3451], ["Zr", 0.1035, 0.735, 0.4115], ["O", 0.2236, 0.8056, 0.6028], ["O", 0.8505, 0.7771, 0.3376], ["O", 0.5229, 0.4396, 0.6387], ["O", 0.6734, 0.4286, 0.4136], ["Zr", 0.3998, 0.5379, 0.6332], ["Zr", 0.7108, 0.8226, 0.2997], ["O", 0.9218, 0.5973, 0.8753], ["O", 0.7932, 0.7398, 0.5239], ["O", 0.9884, 0.5227, 0.6498], ["O", 0.2743, 0.614, 0.6355], ["Zr", 0.3716, 0.2403, 0.6542], ["Zr", 0.463, 0.8297, 0.8316], ["O", 0.6468, 0.9762, 0.4887], ["O", 0.0375, 0.0905, 0.7452], ["Zr", 0.0099, 0.4142, 0.4449], ["O", 0.0709, 0.8287, 0.6928], ["Zr", 0.3043, 0.0784, 0.3417], ["Zr", 0.74, 0.7454, 0.6143], ["Zr", 0.5011, 0.4253, 0.5325], ["O", 0.1499, 0.903, 0.8106], ["O", 0.8495, 0.439, 0.2784], ["O", 0.1407, 0.0844, 0.4426], ["O", 0.3642, 0.0452, 0.417], ["La", 0.9471, 0.0847, 0.6503], ["O", 0.8356, 0.3042, 0.3974], ["O", 0.7003, 0.4635, 0.5335], ["Zr", 0.7927, 0.0996, 0.4332], ["O", 0.4426, 0.771, 0.5374], ["O", 0.3632, 0.8354, 0.3686], ["O", 0.1019, 0.1098, 0.3316], ["O", 0.9073, 0.6958, 0.7806], ["O", 0.8531, 0.9507, 0.4538], ["O", 0.3887, 0.3129, 0.464], ["O", 0.2386, 0.7673, 0.4746], ["O", 0.128, 0.8934, 0.3611], ["O", 0.016, 0.3074, 0.6182], ["O", 0.3135, 0.4094, 0.5649], ["O", 0.5536, 0.9379, 0.6807], ["O", 0.0016, 0.2256, 0.3908], ["O", 0.0924, 0.4931, 0.533], ["Zr", 0.8489, 0.6205, 0.2894], ["O", 0.6279, 0.6506, 0.7599], ["O", 0.5653, 0.7069, 0.6586], ["O", 0.3395, 0.4773, 0.3815], ["O", 0.9698, 0.7937, 0.4469], ["O", 0.4461, 0.0306, 0.5147], ["O", 0.4295, 0.9835, 0.7836], ["O", 0.8631, 0.9945, 0.249], ["O", 0.8762, 0.9027, 0.8225], ["O", 0.0513, 0.6823, 0.2545], ["Zr", 0.5246, 0.4716, 0.3784], ["O", 0.6103, 0.0423, 0.3938], ["O", 0.1399, 0.5639, 0.3862], ["Zr", 0.0049, 0.9051, 0.7638], ["Zr", 0.3888, 0.6666, 0.3517], ["Zr", 0.6272, 0.8207, 0.7298], ["O", 0.7273, 0.9006, 0.5762], ["Zr", 0.2448, 0.6822, 0.5537], ["La", 0.5798, 0.0001, 0.5843], ["Zr", 0.9779, 0.9413, 0.3857], ["O", 0.7677, 0.4297, 0.73], ["O", 0.0699, 0.3599, 0.8092], ["Zr", 0.7899, 0.5876, 0.4682], ["La", 0.6434, 0.1668, 0.7219], ["O", 0.3475, 0.9848, 0.2826], ["Zr", 0.3287, 0.1109, 0.4924], ["O", 0.5475, 0.8448, 0.2918], ["O", 0.6602, 0.9734, 0.7887], ["O", 0.5666, 0.7581, 0.8671], ["O", 0.5636, 0.6486, 0.3365], ["O", 0.2918, 0.3871, 0.6859], ["Zr", 0.1586, 0.9412, 0.6216], ["Zr", 0.5146, 0.9961, 0.3168], ["O", 0.3648, 0.2785, 0.3542], ["La", 0.0945, 0.4196, 0.7088], ["Zr", 0.9718, 0.9337, 0.5174], ["La", 0.8564, 0.3889, 0.5797], ["Zr", 0.6218, 0.4783, 0.7234], ["La", 0.7195, 0.6807, 0.8495], ["O", 0.9523, 0.5562, 0.467], ["O", 0.5558, 0.6192, 0.5615], ["Zr", 0.0686, 0.5296, 0.3028], ["O", 0.4219, 0.7328, 0.76], ["O", 0.7503, 0.708, 0.2388], ["O", 0.6972, 0.2073, 0.6272], ["O", 0.954, 0.8804, 0.6021], ["O", 0.8754, 0.2096, 0.7259], ["Zr", 0.6182, 0.7713, 0.4985], ["Zr", 0.4495, 0.9101, 0.4496], ["O", 0.2667, 0.7432, 0.8582], ["O", 0.3506, 0.0438, 0.6574], ["O", 0.9506, 0.6071, 0.3571], ["O", 0.1646, 0.9678, 0.5345], ["O", 0.7788, 0.621, 0.6649], ["O", 0.5977, 0.5848, 0.4555], ["H", 0.7581, 0.2023, 0.2579], ["H", 0.1315, 0.7709, 0.2574], ["H", 0.6815, 0.6479, 0.2128], ["H", 0.8885, 0.9819, 0.2118], ["H", 0.1418, 0.4183, 0.8341], ["H", 0.3548, 0.9946, 0.7963], ["H", 0.6266, 0.385, 0.8284], ["H", 0.9205, 0.5479, 0.9082]]}, "structure_after_r2scan": {"lattice_angstrom": [[11.424, 0.0, 0.0], [-5.712, 9.894, 0.0], [0.0, 0.0, 23.863]], "sites_fractional": [["W", 0.2665, 0.7267, 0.0577], ["Se", 0.9314, 0.3936, 0.9882], ["Se", 0.9319, 0.3938, 0.1288], ["W", 0.4308, 0.0594, 0.0584], ["Se", 0.1003, 0.728, 0.9887], ["Se", 0.1013, 0.7283, 0.1275], ["W", 0.2642, 0.226, 0.0587], ["Se", 0.9297, 0.8914, 0.9888], ["Se", 0.9328, 0.8936, 0.1285], ["W", 0.4299, 0.5587, 0.0588], ["Se", 0.0974, 0.2261, 0.9886], ["Se", 0.0968, 0.2263, 0.1285], ["W", 0.5978, 0.8944, 0.058], ["Se", 0.2651, 0.5592, 0.9878], ["Se", 0.2638, 0.56, 0.1287], ["W", 0.5953, 0.3912, 0.06], ["Se", 0.2649, 0.0606, 0.9881], ["Se", 0.2647, 0.0596, 0.1288], ["W", 0.764, 0.7266, 0.0603], ["Se", 0.4309, 0.3926, 0.9889], ["Se", 0.4291, 0.3925, 0.1296], ["W", 0.9304, 0.0595, 0.0584], ["Se", 0.5985, 0.7258, 0.9897], ["Se", 0.5954, 0.7276, 0.1283], ["W", 0.7647, 0.2273, 0.0584], ["Se", 0.4322, 0.894, 0.9875], ["Se", 0.4313, 0.8931, 0.1285], ["W", 0.9325, 0.5605, 0.0586], ["Se", 0.5974, 0.2273, 0.9889], ["Se", 0.5973, 0.2246, 0.1292], ["W", 0.0992, 0.8942, 0.0581], ["Se", 0.76, 0.5582, 0.9912], ["Se", 0.7655, 0.5585, 0.1291], ["W", 0.0979, 0.3937, 0.0584], ["Se", 0.7648, 0.0607, 0.9879], ["Se", 0.764, 0.0607, 0.1282], ["O", 0.7898, 0.8629, 0.6972], ["La", 0.2901, 0.8137, 0.7026], ["O", 0.2329, 0.6044, 0.2862], ["Zr", 0.9211, 0.1458, 0.3068], ["Zr", 0.0905, 0.3049, 0.5471], ["Zr", 0.9114, 0.6021, 0.704], ["O", 0.1442, 0.1091, 0.6409], ["La", 0.8816, 0.1113, 0.8065], ["Zr", 0.1781, 0.259, 0.4033], ["O", 0.6304, 0.4661, 0.3158], ["O", 0.6126, 0.4486, 0.8167], ["O", 0.082, 0.6189, 0.7527], ["O", 0.136, 0.3547, 0.4649], ["O", 0.5043, 0.1711, 0.3287], ["O", 0.7862, 0.9716, 0.3549], ["O", 0.9967, 0.1051, 0.547], ["O", 0.8626, 0.2352, 0.498], ["Zr", 0.0725, 0.7072, 0.8256], ["O", 0.0079, 0.3298, 0.28], ["O", 0.3816, 0.2156, 0.567], ["O", 0.4677, 0.7404, 0.4311], ["O", 0.4697, 0.2707, 0.7236], ["O", 0.7162, 0.1326, 0.2917], ["Zr", 0.6844, 0.3193, 0.3476], ["Zr", 0.0822, 0.7243, 0.4119], ["O", 0.2229, 0.8103, 0.6032], ["O", 0.8203, 0.7595, 0.3394], ["O", 0.4967, 0.4246, 0.6356], ["O", 0.6505, 0.4175, 0.4145], ["Zr", 0.3776, 0.5285, 0.6327], ["Zr", 0.6819, 0.8069, 0.3013], ["O", 0.911, 0.619, 0.8807], ["O", 0.7697, 0.7298, 0.5246], ["O", 0.9681, 0.5178, 0.646], ["O", 0.2497, 0.6016, 0.6372], ["Zr", 0.3446, 0.2311, 0.6573], ["Zr", 0.4415, 0.8208, 0.8336], ["O", 0.6191, 0.9593, 0.4893], ["O", 0.0155, 0.0812, 0.7438], ["Zr", 0.9848, 0.4016, 0.445], ["O", 0.0484, 0.8145, 0.6901], ["Zr", 0.2752, 0.0636, 0.3409], ["Zr", 0.7184, 0.7337, 0.6145], ["Zr", 0.4771, 0.409, 0.5365], ["O", 0.1319, 0.8936, 0.8025], ["O", 0.8162, 0.4178, 0.2818], ["O", 0.1162, 0.0727, 0.4428], ["O", 0.334, 0.028, 0.4163], ["La", 0.916, 0.0706, 0.6491], ["O", 0.8076, 0.2892, 0.3989], ["O", 0.6781, 0.4524, 0.5338], ["Zr", 0.7658, 0.0856, 0.4346], ["O", 0.4147, 0.7512, 0.5381], ["O", 0.332, 0.8194, 0.3691], ["O", 0.0733, 0.0951, 0.3319], ["O", 0.8838, 0.6848, 0.7791], ["O", 0.8302, 0.9405, 0.4541], ["O", 0.3703, 0.3031, 0.4648], ["O", 0.2134, 0.7547, 0.4762], ["O", 0.1, 0.8803, 0.3607], ["O", 0.9933, 0.2961, 0.6186], ["O", 0.2894, 0.4009, 0.5643], ["O", 0.5291, 0.9238, 0.6823], ["O", 0.9738, 0.2123, 0.3904], ["O", 0.0656, 0.4798, 0.5322], ["Zr", 0.8176, 0.6028, 0.2903], ["O", 0.6009, 0.6379, 0.7631], ["O", 0.5442, 0.6913, 0.6605], ["O", 0.3115, 0.4622, 0.3821], ["O", 0.9461, 0.7822, 0.4472], ["O", 0.4237, 0.0217, 0.5132], ["O", 0.414, 0.9785, 0.7861], ["O", 0.8396, 0.9763, 0.25], ["O", 0.8614, 0.8957, 0.8234], ["O", 0.0079, 0.6516, 0.2475], ["Zr", 0.4963, 0.457, 0.3806], ["O", 0.5828, 0.0286, 0.3939], ["O", 0.1148, 0.5489, 0.386], ["Zr", 0.9771, 0.8937, 0.7596], ["Zr", 0.3582, 0.6499, 0.3526], ["Zr", 0.6017, 0.8091, 0.7305], ["O", 0.7027, 0.8901, 0.5798], ["Zr", 0.2192, 0.6694, 0.5555], ["La", 0.5454, 0.9804, 0.5854], ["Zr", 0.9506, 0.9262, 0.386], ["O", 0.7485, 0.4173, 0.7294], ["O", 0.047, 0.3508, 0.8093], ["Zr", 0.7656, 0.578, 0.4687], ["La", 0.6194, 0.1562, 0.7215], ["O", 0.3197, 0.9693, 0.2819], ["Zr", 0.3038, 0.0993, 0.4915], ["O", 0.518, 0.8275, 0.2929], ["O", 0.6396, 0.9602, 0.7901], ["O", 0.5406, 0.7474, 0.871], ["O", 0.5339, 0.6323, 0.3372], ["O", 0.2714, 0.3778, 0.6864], ["Zr", 0.1392, 0.934, 0.6209], ["Zr", 0.485, 0.979, 0.3169], ["O", 0.3376, 0.2636, 0.3553], ["La", 0.0729, 0.4087, 0.708], ["Zr", 0.9487, 0.9224, 0.5176], ["La", 0.8293, 0.3724, 0.579], ["Zr", 0.6036, 0.4708, 0.7259], ["La", 0.7024, 0.6761, 0.85], ["O", 0.9286, 0.5462, 0.4644], ["O", 0.5334, 0.607, 0.5624], ["Zr", 0.0392, 0.5137, 0.3023], ["O", 0.399, 0.7226, 0.7624], ["O", 0.7217, 0.6925, 0.2392], ["O", 0.6717, 0.1893, 0.6261], ["O", 0.9315, 0.8687, 0.6023], ["O", 0.85, 0.1968, 0.7246], ["Zr", 0.5899, 0.7552, 0.4987], ["Zr", 0.423, 0.8973, 0.4494], ["O", 0.2449, 0.7405, 0.8598], ["O", 0.3268, 0.037, 0.6621], ["O", 0.9354, 0.602, 0.354], ["O", 0.1407, 0.9543, 0.5342], ["O", 0.753, 0.6076, 0.6661], ["O", 0.5778, 0.5782, 0.4548], ["H", 0.7338, 0.1952, 0.2611], ["H", 0.0871, 0.7411, 0.2487], ["H", 0.6428, 0.6256, 0.2194], ["H", 0.8819, 0.9571, 0.2192], ["H", 0.1235, 0.4087, 0.8324], ["H", 0.3403, 0.9927, 0.7975], ["H", 0.669, 0.4101, 0.8244], ["H", 0.9164, 0.5759, 0.9146]]}, "definitions": "The barrier for holes is the channel's valence edge less the insulator's, and that for electrons is the insulator's conduction edge less the channel's. By our own rule, the glass's valence edge passes over one filled level for every 20 anions, which in oxides usually puts it 0.2 to 0.7 eV under the highest, and with nitrogen can put it further. Its conduction edge passes over up to as many empty levels that are spread over fewer than ten atoms.", "run_times": ["r²SCAN and HSE06 on the channel in our DFT code, 2 runs (3 to 12 atoms): 24 to 45 s each on 16 vCPUs (AMD EPYC, Intel Xeon).", "melt, quench and vibrations of the glass with PET-MAD, 6 runs (87 atoms): 1,608 to 2,473 s each on 4 vCPUs (AMD EPYC).", "r²SCAN relaxation of the glass in our DFT code, 6 runs (87 atoms): 138 to 310 s each on 16 vCPUs (AMD EPYC, Intel Xeon).", "levels of the glass in our DFT code, once with HSE06 and twice with dielectric-dependent PBE0, 6 runs (87 atoms): 218 to 367 s each on 16 vCPUs (AMD EPYC, Intel Xeon).", "melt and quench of the film with PET-MAD, 16 runs (128 atoms): 1,091 to 3,009 s each on 4 vCPUs (AMD EPYC, Intel Xeon).", "relaxation of the sheet on the film with PET-MAD and D3, 16 runs (164 atoms): 235 to 775 s each on 4 vCPUs (AMD EPYC, Intel Xeon).", "r²SCAN+rVV10 relaxation of the stack in our DFT code, 16 runs (164 atoms): 88 to 210 s each on 16 vCPUs (AMD EPYC, Intel Xeon)."]}